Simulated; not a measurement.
{"formula": "FeNiP", "space_group": "P-62m", "property": "phonon-limited electrical resistivity", "method": {"name": "An attempt at harmonic phonons and their coupling to each spin's electrons by linear response in PBEsol, without spin–orbit coupling", "program": "dft", "known_error": "It leaves out magnons and disorder of the spins, and in our tests it gave 0.24 to 0.79 times the measured resistivities of seven magnets that are ordered at 300 K, and Fe's current a polarisation of 21%, against 77% measured in a film (arXiv:2412.20531)."}, "notes": ["It's in PBEsol since we don't run r²SCAN's linear response on magnets.", "The remaining notes are on the crystal's structure and ground state.", "A real form can lie above another if it is made at high pressure or temperature. DFT can also misrank two forms, as r²SCAN puts rutile above anatase, and hcp Co above bcc.", "r²SCAN puts the magnetic metals Cr, Fe and Co too low in energy beside many of their compounds, so one that has been made can seem unstable, most of all where that element is among its competing phases.", "r²SCAN can give a metal moments that are too large, or that the real one lacks, and can choose the wrong order."], "caution": "Some of these results are doubtful; see the notes after them.", "structure": {"cell": {"a": 5.809, "c": 3.464}, "sites": [["Fe", "3f", 0.4056, 0, 0], ["Ni", "3g", 0.7452, 0, 0.5], ["P", "1a", 0, 0, 0], ["P", "2d", "1/3", "2/3", 0.5]], "relaxed_in": "r²SCAN", "starting_structure": "a calculated one from the Materials Project"}, "values": {"resistivity_300K_microohm_cm": null}, "ground_state": {"method": "r²SCAN", "program": "dft", "energy_above_hull_meV_per_atom": 12, "magnetic_order": "antiferromagnetic"}, "notes_on_the_results": {"notes": ["No value is given. PBEsol loses or turns 51% of its moments, so the response would be of another state than the ground state's. Either state may be the real one.", "In PBEsol it has an imaginary harmonic phonon, of 8.8i meV at Γ, as folded into the magnetic cell's zone. In this magnetic order the crystal may distort, or be held by its atoms' own motion, or the functional may be wrong. In that phonon, P has 41% of the atoms' mean square displacement, Ni 36% and Fe 24%. That displacement is 100% in the plane of a and b. Of the mean square motion between P and its nearest neighbours (Ni and Fe), 9% is along the bonds and the rest across them. The run stops at the first phonon past about 2.5i meV, so any that it hadn't reached may be more strongly imaginary.", "The run wasn't on the structure given, but on the one to which it relaxes again in PBEsol.", "The remaining notes are on the crystal's structure and ground state.", "The crystal lies 12 meV per atom above another structure of this formula, one built by analogy with a form of FeCoP, in space group Pnma.", "In its magnetic order, a distortion strains the crystal by up to 0.4% and shifts atoms by up to 0.02 Å, which is averaged out in the structure that is given."]}, "run_times": {"this_property": ["PBEsol single point (18 atoms, 48 k-points, spin-polarised): 14 s on 4 vCPUs (AMD EPYC).", "PBEsol single point (18 atoms, 448 k-points, spin-polarised): 20 s on 16 vCPUs (AMD EPYC).", "PBEsol relaxation (18 atoms, 192 k-points, spin-polarised, 8 steps): 52 s on 16 vCPUs (AMD EPYC).", "PBEsol DFPT electron–phonon coupling with its ground state and Boltzmann resistivity, stopped early after an imaginary phonon (18 atoms, 162 k-points, 6-point q-mesh, spin-polarised): 18 min on 60 vCPUs (Intel Xeon).", "Together these used 18 vCPU-hours."]}}